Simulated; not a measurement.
{"formula": "Cu3V2O8", "space_group": "P2_1/c", "property": "phonon spectrum", "method": {"name": "harmonic phonons by finite displacements in r²SCAN", "program": "The DFT code for the forces and phonopy 4.13 for the interpolation, with our own scripts for the force constants and sums", "known_error": "In our tests of r²SCAN on magnetic insulators, mostly with a U, the highest optical frequency at Γ, without any longitudinal shift, was typically 1% from the measured one and at worst 35% (17 crystals), and the entropy, which lacks the spins' part, up to 22% too low (4)."}, "notes": ["The force constants are from frozen waves at 8 distinct wavevectors, on a superlattice that is at least 12 Å across.", "The LO–TO splitting is from Born charges and ε∞ found by perturbation theory with PBEsol+U, on the crystal as relaxed in PBEsol+U, with a U of 7 eV on Cu and 2.4 eV on V, so the longitudinal modes and the highest frequency are less sure than the rest.", "The optical frequencies at Γ are without the shift of the longitudinal modes.", "The sums over the modes are given whether or not the crystal survives to each temperature, and leave out anharmonicity, thermal expansion and the spins' part.", "An instability between the calculated wavevectors could be missed, as could a weak one to a uniform strain.", "The Debye temperature is that of a Debye spectrum with the same mean frequency, and can lie far from the usual one, which rests on the sound waves.", "The dispersion's lines are in the reciprocal axes of the conventional cell, and run from Γ up to the wave that doubles the primitive cell. A point with * is interpolated, which is least sure for the lowest branches, and can make a real mode imaginary. At ζ = 0 the longitudinal modes have their shift for that direction.", "Wavevectors q are in the reciprocal axes of the conventional cell.", "The remaining notes are on the crystal's structure and ground state.", "r²SCAN can choose the wrong magnetic order, or give one to a crystal that really has none."], "caution": "The crystal's structure or ground state is in some doubt; see the notes after the results.", "structure": {"cell": {"a": 6.226, "b": 7.924, "c": 6.445, "beta": 110.22}, "sites": [["Cu", "2a", 0, 0, 0], ["Cu", "4e", 0.263, 0.2434, 0.3946], ["V", "4e", 0.2543, 0.6168, 0.1466], ["O", "4e", 0.0242, 0.7375, 0.5474], ["O", "4e", 0.2314, 0.0103, 0.8596], ["O", "4e", 0.248, 0.0045, 0.4322], ["O", "4e", 0.4938, 0.224, 0.2636]], "relaxed_in": "r²SCAN", "starting_structure": "a measured one from the Crystallography Open Database"}, "values": {"has_imaginary_modes": false, "highest_frequency_cm-1": 932, "optical_frequencies_at_gamma_cm-1": [95, 98, 103, 106, 106, 113, 122, 134, 145, 150, 150, 152, 163, 170, 172, 172, 184, 185, 189, 195, 213, 214, 215, 223, 233, 234, 236, 250, 254, 258, 265, 275, 278, 284, 301, 317, 331, 341, 344, 364, 364, 367, 376, 390, 391, 409, 413, 414, 421, 435, 435, 449, 451, 459, 470, 489, 499, 500, 505, 671, 679, 708, 721, 748, 769, 774, 793, 810, 818, 825, 847, 871, 873, 883, 896], "highest_longitudinal_frequency_at_gamma_cm-1": 932, "frequencies_at_zone_boundary_cm-1": {"q = (0, 1/2, 0)": [58, 58, 80, 80, 97, 97, 105, 105, 111, 111, 124, 124, 134, 134, 163, 163, 164, 164, 181, 181, 189, 189, 196, 196, 219, 219, 233, 233, 234, 234, 253, 253, 277, 277, 282, 282, 316, 316, 319, 319, 336, 336, 351, 351, 363, 363, 396, 396, 408, 408, 414, 414, 434, 434, 458, 458, 470, 470, 491, 491, 503, 503, 691, 691, 736, 736, 759, 759, 782, 782, 818, 818, 841, 841, 873, 873, 910, 910], "q = (1/2, 0, 0)": [68, 80, 81, 96, 104, 104, 117, 120, 124, 124, 131, 133, 134, 149, 156, 157, 164, 170, 173, 174, 175, 190, 198, 204, 213, 218, 221, 231, 250, 256, 257, 260, 265, 281, 283, 284, 291, 305, 307, 316, 326, 333, 346, 349, 378, 390, 396, 398, 402, 412, 418, 425, 431, 433, 435, 445, 453, 475, 495, 498, 509, 515, 667, 681, 705, 736, 769, 775, 777, 791, 809, 812, 832, 865, 871, 887, 889, 926], "q = (0, 0, 1/2)": [71, 71, 78, 78, 85, 85, 104, 104, 109, 109, 125, 125, 148, 148, 162, 162, 175, 175, 185, 185, 194, 194, 207, 207, 217, 217, 224, 224, 237, 237, 254, 254, 268, 268, 278, 278, 292, 292, 331, 331, 343, 343, 362, 362, 377, 377, 390, 390, 407, 407, 414, 414, 441, 441, 457, 457, 458, 458, 489, 489, 503, 503, 675, 675, 709, 709, 779, 779, 794, 794, 820, 820, 838, 838, 872, 872, 904, 904], "q = (1/2, 0, 1/2)": [72, 72, 96, 96, 102, 102, 111, 111, 122, 122, 128, 128, 139, 139, 159, 159, 165, 165, 180, 180, 196, 196, 201, 201, 209, 209, 227, 227, 251, 251, 260, 260, 276, 276, 282, 282, 302, 302, 309, 309, 334, 334, 351, 351, 379, 379, 387, 387, 414, 414, 419, 419, 430, 430, 446, 446, 463, 463, 492, 492, 509, 509, 673, 673, 720, 720, 757, 757, 800, 800, 812, 812, 856, 856, 876, 876, 902, 902], "q = (0, 1/2, 1/2)": [75, 75, 84, 84, 90, 90, 98, 98, 107, 107, 132, 132, 137, 137, 157, 157, 168, 168, 169, 169, 201, 201, 204, 204, 216, 216, 224, 224, 255, 255, 263, 263, 270, 270, 273, 273, 319, 319, 324, 324, 335, 335, 343, 343, 382, 382, 389, 389, 400, 400, 415, 415, 432, 432, 463, 463, 464, 464, 489, 489, 509, 509, 694, 694, 699, 699, 779, 779, 780, 780, 820, 820, 838, 838, 873, 873, 905, 905], "q = (1/2, 1/2, 1/2)": [79, 79, 90, 90, 98, 98, 108, 108, 113, 113, 135, 135, 137, 137, 149, 149, 175, 175, 178, 178, 193, 193, 198, 198, 223, 223, 223, 223, 248, 248, 265, 265, 282, 282, 287, 287, 308, 308, 312, 312, 324, 324, 362, 362, 363, 363, 374, 374, 409, 409, 410, 410, 445, 445, 451, 451, 470, 470, 498, 498, 504, 504, 691, 691, 696, 696, 751, 751, 798, 798, 820, 820, 853, 853, 877, 877, 903, 903], "q = (1/2, 1/2, 0)": [81, 81, 92, 92, 99, 99, 104, 104, 118, 118, 130, 130, 136, 136, 160, 160, 168, 168, 177, 177, 196, 196, 202, 202, 214, 214, 228, 228, 246, 246, 264, 264, 271, 271, 291, 291, 297, 297, 320, 320, 326, 326, 346, 346, 371, 371, 381, 381, 407, 407, 428, 428, 434, 434, 454, 454, 465, 465, 503, 503, 506, 506, 688, 688, 702, 702, 756, 756, 796, 796, 800, 800, 856, 856, 878, 878, 911, 911]}, "dispersion_cm-1": {"(ζ, 0, 0)": {"ζ = 0": [0, 0, 0, 95, 98, 103, 106, 106, 113, 124, 134, 150, 150, 152, 160, 163, 170, 172, 172, 184, 185, 189, 197, 213, 214, 215, 223, 233, 236, 238, 250, 254, 258, 268, 275, 278, 285, 301, 317, 331, 344, 346, 364, 365, 367, 376, 390, 391, 410, 413, 414, 421, 435, 437, 449, 451, 459, 470, 489, 499, 500, 513, 671, 679, 721, 745, 769, 774, 782, 793, 810, 818, 825, 871, 873, 882, 883, 928], "ζ = 1/4*": [39, 46, 84, 93, 98, 104, 107, 112, 118, 126, 128, 135, 149, 150, 156, 158, 166, 166, 179, 184, 185, 193, 195, 209, 210, 213, 217, 228, 248, 250, 257, 258, 263, 270, 274, 286, 290, 296, 313, 320, 340, 349, 349, 358, 375, 376, 393, 398, 408, 412, 414, 426, 432, 435, 441, 450, 453, 475, 492, 499, 504, 514, 669, 680, 713, 742, 769, 771, 780, 792, 811, 812, 830, 868, 871, 885, 886, 927], "ζ = 1/2": [68, 80, 81, 96, 104, 104, 117, 120, 124, 124, 131, 133, 134, 149, 156, 157, 164, 170, 173, 174, 175, 190, 198, 204, 213, 218, 221, 231, 250, 256, 257, 260, 265, 281, 283, 284, 291, 305, 307, 316, 326, 333, 346, 349, 378, 390, 396, 398, 402, 412, 418, 425, 431, 433, 435, 445, 453, 475, 495, 498, 509, 515, 667, 681, 705, 736, 769, 775, 777, 791, 809, 812, 832, 865, 871, 887, 889, 926]}, "(0, ζ, 0)": {"ζ = 0": [0, 0, 0, 95, 98, 103, 106, 107, 113, 122, 134, 145, 150, 150, 152, 163, 170, 172, 172, 184, 185, 189, 195, 213, 214, 216, 225, 233, 234, 236, 251, 254, 258, 265, 275, 278, 284, 304, 317, 331, 341, 346, 364, 364, 367, 377, 391, 398, 409, 413, 414, 421, 435, 435, 451, 455, 459, 470, 489, 499, 500, 505, 671, 708, 721, 748, 750, 773, 774, 793, 810, 825, 841, 847, 871, 873, 896, 931], "ζ = 1/4*": [29, 41, 69, 83, 97, 98, 106, 107, 111, 116, 121, 131, 136, 156, 156, 162, 170, 174, 177, 177, 185, 192, 202, 208, 212, 215, 225, 231, 238, 241, 248, 255, 261, 276, 277, 279, 296, 303, 321, 328, 343, 346, 353, 356, 366, 372, 388, 401, 404, 414, 416, 416, 434, 434, 454, 456, 462, 473, 492, 496, 497, 506, 678, 703, 726, 746, 751, 768, 777, 789, 812, 823, 841, 845, 872, 873, 900, 925], "ζ = 1/2": [58, 58, 80, 80, 97, 97, 105, 105, 111, 111, 124, 124, 134, 134, 163, 163, 164, 164, 181, 181, 189, 189, 196, 196, 219, 219, 233, 233, 234, 234, 253, 253, 277, 277, 282, 282, 316, 316, 319, 319, 336, 336, 351, 351, 363, 363, 396, 396, 408, 408, 414, 414, 434, 434, 458, 458, 470, 470, 491, 491, 503, 503, 691, 691, 736, 736, 759, 759, 782, 782, 818, 818, 841, 841, 873, 873, 910, 910]}, "(0, 0, ζ)": {"ζ = 0": [0, 0, 0, 95, 98, 103, 106, 106, 113, 125, 134, 150, 150, 152, 163, 170, 172, 172, 174, 184, 185, 189, 195, 213, 214, 215, 223, 233, 234, 236, 250, 254, 258, 275, 278, 280, 288, 301, 317, 331, 341, 344, 364, 366, 367, 376, 390, 391, 411, 413, 414, 421, 435, 437, 449, 452, 459, 470, 489, 499, 500, 505, 671, 679, 708, 721, 769, 774, 793, 810, 818, 823, 825, 851, 871, 873, 883, 928], "ζ = 1/4*": [39, 42, 46, 90, 98, 99, 101, 107, 115, 119, 128, 131, 149, 152, 162, 165, 171, 174, 182, 184, 189, 196, 199, 211, 214, 220, 223, 228, 235, 235, 250, 257, 266, 274, 274, 276, 291, 298, 323, 336, 341, 341, 363, 365, 371, 377, 388, 392, 408, 412, 413, 418, 436, 445, 446, 454, 459, 466, 488, 494, 502, 504, 672, 678, 708, 715, 775, 777, 788, 807, 820, 823, 828, 846, 872, 872, 889, 920], "ζ = 1/2": [71, 71, 78, 78, 85, 85, 104, 104, 109, 109, 125, 125, 148, 148, 162, 162, 175, 175, 185, 185, 194, 194, 207, 207, 217, 217, 224, 224, 237, 237, 254, 254, 268, 268, 278, 278, 292, 292, 331, 331, 343, 343, 362, 362, 377, 377, 390, 390, 407, 407, 414, 414, 441, 441, 457, 457, 458, 458, 489, 489, 503, 503, 675, 675, 709, 709, 779, 779, 794, 794, 820, 820, 838, 838, 872, 872, 904, 904]}}, "density_of_states": {"bin_width_cm-1": 50, "percent_of_modes": [1, 6, 11, 11, 9, 10, 7, 7, 8, 7, 3, 0, 0, 3, 3, 4, 5, 4, 2]}, "mean_frequency_cm-1": 379, "mean_frequency_by_element_cm-1": {"Cu": 202, "V": 402, "O": 440}, "debye_temperature_of_the_mean_frequency_K": 727, "widest_gap_cm-1": 150, "branch_groups": [{"branches": 58, "range_cm-1": [0, 476], "kinetic_energy_percent": {"O": 56, "Cu": 30, "V": 14}}, {"branches": 4, "range_cm-1": [486, 515], "kinetic_energy_percent": {"O": 87}}, {"branches": 16, "range_cm-1": [665, 932], "kinetic_energy_percent": {"O": 77, "V": 23}}], "zero_point_energy_meV_per_atom": 70.5, "vibrational_free_energy_meV_per_atom": {"50 K": 70, "100 K": 69, "200 K": 60, "298 K": 43, "600 K": -43, "1000 K": -211}, "vibrational_entropy_J_per_K_mol_atoms": {"50 K": 1.2, "100 K": 4.9, "200 K": 12.8, "298 K": 19.5, "600 K": 34.1, "1000 K": 46.2}, "isochoric_heat_capacity_J_per_K_mol_atoms": {"50 K": 2.9, "100 K": 8.0, "200 K": 14.9, "298 K": 18.6, "600 K": 22.8, "1000 K": 24.1}, "isochoric_specific_heat_at_298_K_J_per_g_K": 0.574, "mean_on_site_force_constant_N_per_m": {"Cu": 208, "V": 712, "O": 237}, "rms_displacement_along_one_axis_at_298_K_Å": {"Cu": 0.087, "V": 0.073, "O": 0.095}, "rms_displacement_along_one_axis_at_0_K_Å": {"Cu": 0.043, "V": 0.038, "O": 0.059}, "rms_displacement_by_axis_at_298_K_Å": {"Cu": {"a": 0.076, "b": 0.071, "c": 0.097}, "V": {"a": 0.067, "b": 0.065, "c": 0.082}, "O": {"a": 0.087, "b": 0.085, "c": 0.103}}}, "ground_state": {"method": "r²SCAN", "program": "dft", "energy_above_hull_meV_per_atom": 1, "magnetic_order": "antiferromagnetic"}, "notes_on_the_results": {"notes": ["The zone's boundary is listed only where a wave doubles the cell. The softest mode there has 50% of its kinetic energy on Cu, 29% on O and 21% on V.", "The forces are those of its calculated antiferromagnetic order at 0 K.", "The remaining notes are on the crystal's structure and ground state.", "Without a U, the gap in r²SCAN of a compound with moments on an open d shell can be several times too narrow."]}, "run_times": {"this_property": ["r²SCAN single point, 186 runs (spin-polarised): from 32 s (26 atoms, 96 k-points) to 3.7 min (52 atoms, 48 k-points) on 16 vCPUs, summing to 5.7 h.", "PBEsol+U single point, 3 runs (26 atoms, spin-polarised): from 7 s (45 k-points) to 35 s (144 k-points) on 16 vCPUs (AMD EPYC), summing to 57 s.", "PBEsol+U search for the lowest filling of the orbitals (26 atoms, 8 k-points, spin-polarised, light settings): 40 s on 4 vCPUs (AMD EPYC).", "PBEsol+U relaxation (26 atoms, 45 k-points, spin-polarised, 6 steps): 20 s on 16 vCPUs (AMD EPYC).", "PBEsol+U single point with band energies, 3 runs (26 atoms, 144 k-points, spin-polarised): from 23 s (bands at 30 k-points) to 55 s (bands at 132 k-points) on 16 vCPUs (AMD EPYC), summing to 2.1 min.", "PBEsol+U DFPT permittivity and Born charges with their ground state (26 atoms, 48 k-points, 192-point k-mesh for the field's response in a reduced basis, spin-polarised): 9.0 min on 32 vCPUs (AMD EPYC).", "phonopy, phonon spectrum and thermal properties from given force constants (26 atoms): 9 s on 4 vCPUs (AMD EPYC).", "phonopy, phonon density of states from given force constants (26 atoms): 4 s on 4 vCPUs (AMD EPYC).", "phonopy, phonon dispersion from given force constants (26 atoms): 2 s on 4 vCPUs (AMD EPYC).", "Together these used 97 vCPU-hours."]}}